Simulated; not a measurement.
{"formula": "Hf5Zr5Sb6", "space_group": "Amm2", "property": "Mössbauer parameters", "of": {"nucleus": "121Sb"}, "method": {"name": "r²SCAN", "program": "dft", "known_error": "In our tests its isomer shifts missed 16 measured ones by 0.5 mm/s on average, and its quadrupole couplings missed 83 measured ones of various elements, three of them Sb's, by 10% in the median."}, "notes": ["The parameters are for atoms at rest. Velocities are for the γ ray of 37.13 keV. The coupling is eQVzz, for the ground level's tabulated quadrupole moment Q of −543 mb (Stone, IAEA, INDC(NDS)-0833, 2021). A site's number counts its element's sites in the structure's order.", "The hyperfine field rests on the calculated magnetic order, leaves out its orbital and dipolar parts, and isn't given as a value. At Sb in Pd₂MnSb it was 15% too large (Phys. Rev. C 13, OSTI 7362589).", "The isomer shift is against InSb, from the density at the nucleus by a straight line that is fitted to the measured shifts of 16 sites. In our tests that line put InSb itself at +0.47 mm/s, and not at zero. How well it ranks similar crystals hasn't been tested.", "Spin–orbit coupling is left out, which can move the gradients at and beside Hf and Sb. In our tests it moved some heavy elements' by next to nothing, and Bi's in Bi₂Se₃ by over half.", "The gradients are those of the magnetic state, whose order, uneven filling of the orbitals or slight distortion can give a site a gradient or an asymmetry that the structure's symmetry forbids."], "caution": "The crystal's structure or ground state is in some doubt; see the notes after the results.", "structure": {"cell": {"a": 5.722, "b": 14.609, "c": 8.471}, "sites": [["Hf", "2a", 0, 0, 0], ["Hf", "8f", 0.25, 0.1669, 0.2447], ["Zr", "2b", 0.5, 0, 0.4866], ["Zr", "4d", 0, 0.1267, 0.6182], ["Zr", "4e", 0.5, 0.1272, 0.8727], ["Sb", "2a", 0, 0, 0.3559], ["Sb", "2b", 0.5, 0, 0.1323], ["Sb", "4d", 0, 0.1934, 0.939], ["Sb", "4e", 0.5, 0.1935, 0.5512]], "relaxed_in": "r²SCAN", "starting_structure": "a calculated one from the Alexandria database"}, "values": {"sites": {"Sb1": {"isomer_shift_mm_per_s": 2.34, "quadrupole_coupling_mm_per_s": -2.72, "Vzz_1e21_V_per_m2": 6.21, "asymmetry": 0.78, "Vzz_axis": "along a", "contact_hyperfine_field_T": null}, "Sb2": {"isomer_shift_mm_per_s": 2.31, "quadrupole_coupling_mm_per_s": -3.67, "Vzz_1e21_V_per_m2": 8.37, "asymmetry": 0.41, "Vzz_axis": "along a", "contact_hyperfine_field_T": null}, "Sb3": {"isomer_shift_mm_per_s": 2.34, "quadrupole_coupling_mm_per_s": -2.83, "Vzz_1e21_V_per_m2": 6.45, "asymmetry": 0.6, "Vzz_axis": "along a", "contact_hyperfine_field_T": null}, "Sb4": {"isomer_shift_mm_per_s": 2.3, "quadrupole_coupling_mm_per_s": -2.98, "Vzz_1e21_V_per_m2": 6.79, "asymmetry": 0.54, "Vzz_axis": "along a", "contact_hyperfine_field_T": null}}, "mean_isomer_shift_mm_per_s": 2.32}, "ground_state": {"method": "r²SCAN", "program": "dft", "energy_above_hull_meV_per_atom": 49, "magnetic_order": "ferromagnetic", "kind_of_order_is_decided_in_this_method": false}, "notes_on_the_results": {"notes": ["At Sb1 the calculation gives a contact hyperfine field of −4.3 T, counted as positive along the crystal's net spin moment.", "At Sb2 the calculation gives a contact hyperfine field of −3.8 T, counted as positive along the crystal's net spin moment.", "At Sb3 the calculation gives a contact hyperfine field of −4.6 T, counted as positive along the crystal's net spin moment.", "At Sb4 the calculation gives a contact hyperfine field of −4.6 T, counted as positive along the crystal's net spin moment.", "By Löwdin's projections, Sb2's valence shell holds 1.42 s and 3.64 p electrons, of which the p orbital along the axis of Vzz holds 1.19 electrons, and the two across it 1.23 each on average; Sb3's valence shell holds 1.43 s and 3.65 p electrons, of which the p orbital along the axis of Vzz holds 1.19 electrons, and the two across it 1.23 each on average; Sb4's valence shell holds 1.43 s and 3.65 p electrons, of which the p orbital along the axis of Vzz holds 1.19 electrons, and the two across it 1.23 each on average. These counts move charge from anions to cations, so they compare only between sites with like neighbours, and to about 0.03 electron. In our tests an imbalance of under 0.2 electron followed the gradient poorly. In a few test crystals an s electron was worth about −19 mm/s of shift, and a p electron +1.", "The remaining notes are on the crystal's structure and ground state.", "The magnetic order is undecided, since the lowest states are too close to rank with confidence. DFT often gives a metal weak moments that the real one lacks, so this one's may not be real."]}, "run_times": {"this_property": ["r²SCAN single point with electric field gradients, 2 runs (16 atoms, spin-polarised): 4.7 min (240 k-points) and 5.8 min (576 k-points) on 16 vCPUs (Intel Xeon).", "r²SCAN single point (16 atoms, 324 k-points, spin-polarised): 3.9 min on 16 vCPUs (Intel Xeon).", "Together these used 3.9 vCPU-hours."]}}